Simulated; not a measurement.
{"formula": "Li2SrThF8", "space_group": "I-4", "property": "relaxed structure and formation energy", "method": {"name": "r²SCAN", "program": "our DFT code", "known_error": "On oxides and halides in our tests, it missed measured formation enthalpies by 0.07 eV per atom and volumes by 1% on average. Its competing phases and elements may have used any of our builds. Put on one zero, their energies agreed within 0.13 meV per atom in nine of ten, but about one magnetic run in fifty ended in another state."}, "notes": ["A learned potential took the relaxation's first steps, and DFT finished it. No distortion of lower symmetry was looked for, except any that an order of spins or orbitals brings, so the crystal may be unstable against one.", "The values with spin–orbit coupling rest on a further run, with no atom moved. All the others leave it out. In our tests on ThN and ThTe, the coupling raised the formation energy by 0.01 eV per atom in our DFT code, but by 0.06 and 0.03 in VASP.", "The hull is built from a list of measured and predicted phases of these elements, in the same method. Most of those were relaxed by a learned potential and then loosely by DFT, which in a few left the potential's cell as it was.", "In our tests the cohesive energies of Th to Cm missed by up to 1 eV per atom.", "A label such as Li1 counts that element's sites, in the structure's order.", "The formation energy is relative to bcc Li, fcc Sr (ferromagnetic in r²SCAN, unlike the real metal; the moments lower that metal by about 8 meV per Sr atom), fcc Th and F₂ molecules.", "Our list of phases has no other structure of this formula, so none was compared.", "Thorium has no stable isotope, so this crystal is radioactive.", "The gap of a halide in r²SCAN is typically 25 to 35% too narrow, by our tests.", "With spin–orbit coupling a gap in r²SCAN is usually too narrow, so it needn't be nearer the real one than the gap without."], "structure": {"cell": {"a": 5.301, "c": 11.547}, "sites": [["Li", "2a", 0, 0, 0], ["Li", "2c", 0, 0.5, 0.25], ["Sr", "2b", 0, 0, 0.5], ["Th", "2d", 0, 0.5, 0.75], ["F", "8g", 0.1416, 0.2707, 0.9132], ["F", "8g", 0.1596, 0.7767, 0.3227]], "relaxed_in": "r²SCAN", "before_relaxation": {"source": "a calculated one from the Alexandria database", "space_group": "I-4", "cell": {"a": 5.394, "c": 11.617}, "sites": [["Li", "2a", 0, 0, 0], ["Li", "2c", 0, 0.5, 0.25], ["Sr", "2b", 0, 0, 0.5], ["Th", "2d", 0, 0.5, 0.75], ["F", "8g", 0.1435, 0.274, 0.9131], ["F", "8g", 0.1655, 0.7779, 0.3225]]}}, "values": {"formation_energy_eV_per_atom": -3.979, "energy_above_hull_meV_per_atom": 16, "cohesive_energy_eV_per_atom": 5.47, "band_gap_eV": 7.86, "gap_is_direct": false, "least_direct_gap_eV": 7.88, "density_g_per_cm3": 4.97, "volume_Å3_per_atom": 13.52, "magnetic_order": "none", "formation_energy_with_spin_orbit_eV_per_atom": -3.98, "band_gap_with_spin_orbit_eV": 7.62, "least_direct_gap_with_spin_orbit_eV": 7.64, "dimensions_of_bonding": 3, "is_polar": false, "nearest_neighbours_Å": {"Li–F": 1.89, "Th–F": 2.32, "Sr–F": 2.47}, "neighbours": {"Li1": "4 F at 1.90 Å [LiF₄ tetrahedron, angles 106 to 116°]", "Li2": "4 F at 1.89 Å [LiF₄ tetrahedron, angles 101 to 127°]", "Sr": "8 F (4 at 2.47 and 4 at 2.51 Å) [SrF₈ triangular dodecahedron]", "Th": "8 F (4 at 2.32 and 4 at 2.36 Å) [ThF₈ triangular dodecahedron]", "F1": "1 Li at 1.90 Å, 1 Th at 2.36 Å and 1 Sr at 2.47 Å", "F2": "1 Li at 1.89 Å, 1 Th at 2.32 Å and 1 Sr at 2.51 Å"}, "shortest_distances_of_other_pairs_Å": {"Li–Sr": 3.75, "Li–Th": 3.75, "Li–Li": 3.92, "Sr–Th": 3.92}, "lowest_mixture_of_other_formulas": [{"formula": "SrThF6", "space_group": "Cmmm", "share_of_atoms": 0.667, "formation_energy_eV_per_atom": -4.407, "structure_is_from": "our own calculations"}, {"formula": "LiF", "space_group": "Fm-3m", "share_of_atoms": 0.333, "formation_energy_eV_per_atom": -3.171, "structure_is_from": "the Materials Project"}], "energy_above_that_mixture_meV_per_atom": 16}, "notes_on_the_results": {"notes": ["Through its 4 F, each Li shares corners with 4 Sr and 4 Th. Through its 8 F, Sr shares edges with 4 Th, and corners with 8 Li. Through its 8 F, Th shares edges with 4 Sr, and corners with 8 Li.", "The relaxed crystal is itself among the listed phases, one from Alexandria.", "No moments survive from a start with parallel spins.", "The band gap is indirect, from a point near k = (0.2, 0.05, 0) to the zone-boundary point k = (0.5, 0.5, 0.5). The least direct gap lies at a point near k = (0.11, 0.39, 0.89). Here k is in the reciprocal axes of the conventional cell."]}, "run_times": {"relaxation_and_ground_state": ["The learned potential PET-MAD, first guess at the structure, which DFT may not use (12 atoms): 10 s on 4 vCPUs (Intel Xeon).", "Our DFT code, r²SCAN single point, 3 runs (12 atoms): from 5 s (36 k-points) to 13 s (245 k-points) on 4 vCPUs, summing to 30 s.", "Our DFT code, r²SCAN relaxation (12 atoms, 75 k-points, 6 steps): 14 s on 4 vCPUs (Intel Xeon).", "Our DFT code, r²SCAN single point with band energies, 3 runs (12 atoms, 75 k-points): from 7 s (bands at 15 k-points) to 22 s (bands at 82 k-points) on 4 vCPUs, summing to 39 s.", "Our DFT code, r²SCAN+SOC single point with band energies (12 atoms, 36 k-points, bands at 10 k-points): 10 s on 4 vCPUs (AMD EPYC).", "Our DFT code, r²SCAN+SOC single point with band energies (12 atoms, 36 k-points, with a search for the band edges over many further k-points): 13 s on 16 vCPUs (Intel Xeon).", "Together these used 10 vCPU-minutes."]}}